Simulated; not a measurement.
{"series": "dissociative adsorption, as the site changes (reaction: H₂Se(g) → SeH* + H*; crystal: Ge; face: (001)-2×1; cover of the other sites: none)", "what_changes": "the site", "about": "These values are gathered from the members' own records, and the series may have further members that aren't given here. A pair of members is compared in the methods that have both. The methods disagree on it if two put it in opposite orders, each by more than any stated margin, and it's otherwise too close to tell if one is within that margin. Signs are counted likewise. A percentage is null where the mean size is within the margin. Agreement between methods doesn't show that they're right.", "quantities": [{"quantity": "the barrier from the lowest earlier minimum on the surface to the saddle, in eV", "methods_and_checks": ["Plane-wave PAW DFT on slabs in the DFT code, with no zero-point terms. A learned potential proposed the structures, r²SCAN+rVV10 converged them, and any other method is a single point on those. This sort of step missed our check against measurements. Against 3 measured activation energies of hydrides' and HCl's sticking on Si(001) and Ge(001), with zero-point terms added and the lowest of our mechanisms for each, r²SCAN+rVV10 was off by 0.33 eV on average (98% of their mean size), and too low in each. On the same structures the error was 0.26 eV (77%) in HSE06-D3(BJ), 0.21 eV (62%) in rev-vdW-DF2, 0.19 eV (57%) in RPBE. An apparent activation energy of sticking is only a rough measure of the saddle's energy from the gas. RPBE has no dispersion term, so can put a state that dispersion binds, as it does a large adsorbed molecule, far too high. The methods' agreement is therefore also counted without it."], "members": [{"member": "at neighbouring atoms of two dimers in one row (bare Ge and bare Ge)", "r²SCAN+rVV10": 0.07, "HSE06-D3(BJ)": 0.14, "rev-vdW-DF2": 0.1, "RPBE": 0.09}, {"member": "at the two atoms of one dimer (bare Ge and bare Ge)", "r²SCAN+rVV10": 0.19, "HSE06-D3(BJ)": 0.26, "rev-vdW-DF2": 0.24, "RPBE": 0.23}], "agreement": {"margin": 0.03, "all methods but RPBE": {"on_each_member's_sign": {"agree": 2, "disagree": 0}, "on_each_pair's_order": {"agree": 1, "disagree": 0}}, "all methods": {"on_each_member's_sign": {"agree": 2, "disagree": 0}, "on_each_pair's_order": {"agree": 1, "disagree": 0}}, "HSE06-D3(BJ) against r²SCAN+rVV10": {"on_each_member's_sign": {"agree": 2, "disagree": 0}, "on_each_pair's_order": {"agree": 1, "disagree": 0}, "mean_difference": 0.07, "mean_absolute_difference_as_percent_of_the_mean_size": 53.8, "mean_absolute_difference_in_changes_between_members_as_percent_of_their_mean_size": 0.0}, "rev-vdW-DF2 against r²SCAN+rVV10": {"on_each_member's_sign": {"agree": 2, "disagree": 0}, "on_each_pair's_order": {"agree": 1, "disagree": 0}, "mean_difference": 0.04, "mean_absolute_difference_as_percent_of_the_mean_size": 30.8, "mean_absolute_difference_in_changes_between_members_as_percent_of_their_mean_size": 16.7}, "RPBE against r²SCAN+rVV10": {"on_each_member's_sign": {"agree": 2, "disagree": 0}, "on_each_pair's_order": {"agree": 1, "disagree": 0}, "mean_difference": 0.03, "mean_absolute_difference_as_percent_of_the_mean_size": 23.1, "mean_absolute_difference_in_changes_between_members_as_percent_of_their_mean_size": 16.7}}}, {"quantity": "the largest rise on the whole way from the reactants to the products, any desorption included, in eV", "methods_and_checks": ["Plane-wave PAW DFT on slabs in the DFT code, with no zero-point terms. A learned potential proposed the structures, r²SCAN+rVV10 converged them, and any other method is a single point on those. This sort of step missed our check against measurements. Against 3 measured activation energies of hydrides' and HCl's sticking on Si(001) and Ge(001), with zero-point terms added and the lowest of our mechanisms for each, r²SCAN+rVV10 was off by 0.33 eV on average (98% of their mean size), and too low in each. On the same structures the error was 0.26 eV (77%) in HSE06-D3(BJ), 0.21 eV (62%) in rev-vdW-DF2, 0.19 eV (57%) in RPBE. An apparent activation energy of sticking is only a rough measure of the saddle's energy from the gas. RPBE has no dispersion term, so can put a state that dispersion binds, as it does a large adsorbed molecule, far too high. The methods' agreement is therefore also counted without it."], "members": [{"member": "at neighbouring atoms of two dimers in one row (bare Ge and bare Ge)", "r²SCAN+rVV10": 0.07, "HSE06-D3(BJ)": 0.14, "rev-vdW-DF2": 0.1, "RPBE": 0.09}, {"member": "at the two atoms of one dimer (bare Ge and bare Ge)", "r²SCAN+rVV10": 0.19, "HSE06-D3(BJ)": 0.26, "rev-vdW-DF2": 0.24, "RPBE": 0.23}], "agreement": {"margin": 0.03, "all methods but RPBE": {"on_each_member's_sign": {"agree": 2, "disagree": 0}, "on_each_pair's_order": {"agree": 1, "disagree": 0}}, "all methods": {"on_each_member's_sign": {"agree": 2, "disagree": 0}, "on_each_pair's_order": {"agree": 1, "disagree": 0}}, "HSE06-D3(BJ) against r²SCAN+rVV10": {"on_each_member's_sign": {"agree": 2, "disagree": 0}, "on_each_pair's_order": {"agree": 1, "disagree": 0}, "mean_difference": 0.07, "mean_absolute_difference_as_percent_of_the_mean_size": 53.8, "mean_absolute_difference_in_changes_between_members_as_percent_of_their_mean_size": 0.0}, "rev-vdW-DF2 against r²SCAN+rVV10": {"on_each_member's_sign": {"agree": 2, "disagree": 0}, "on_each_pair's_order": {"agree": 1, "disagree": 0}, "mean_difference": 0.04, "mean_absolute_difference_as_percent_of_the_mean_size": 30.8, "mean_absolute_difference_in_changes_between_members_as_percent_of_their_mean_size": 16.7}, "RPBE against r²SCAN+rVV10": {"on_each_member's_sign": {"agree": 2, "disagree": 0}, "on_each_pair's_order": {"agree": 1, "disagree": 0}, "mean_difference": 0.03, "mean_absolute_difference_as_percent_of_the_mean_size": 23.1, "mean_absolute_difference_in_changes_between_members_as_percent_of_their_mean_size": 16.7}}}, {"quantity": "the saddle's energy from the gas, in eV", "methods_and_checks": ["Plane-wave PAW DFT on slabs in the DFT code, with no zero-point terms. A learned potential proposed the structures, r²SCAN+rVV10 converged them, and any other method is a single point on those. This sort of step missed our check against measurements. Against 3 measured activation energies of hydrides' and HCl's sticking on Si(001) and Ge(001), with zero-point terms added and the lowest of our mechanisms for each, r²SCAN+rVV10 was off by 0.33 eV on average (98% of their mean size), and too low in each. On the same structures the error was 0.26 eV (77%) in HSE06-D3(BJ), 0.21 eV (62%) in rev-vdW-DF2, 0.19 eV (57%) in RPBE. An apparent activation energy of sticking is only a rough measure of the saddle's energy from the gas. RPBE has no dispersion term, so can put a state that dispersion binds, as it does a large adsorbed molecule, far too high. The methods' agreement is therefore also counted without it."], "members": [{"member": "at neighbouring atoms of two dimers in one row (bare Ge and bare Ge)", "r²SCAN+rVV10": -0.8, "HSE06-D3(BJ)": -0.82, "rev-vdW-DF2": -0.64, "RPBE": -0.22}, {"member": "at the two atoms of one dimer (bare Ge and bare Ge)", "r²SCAN+rVV10": -0.68, "HSE06-D3(BJ)": -0.69, "rev-vdW-DF2": -0.5, "RPBE": -0.08}], "agreement": {"margin": 0.03, "all methods but RPBE": {"on_each_member's_sign": {"agree": 2, "disagree": 0}, "on_each_pair's_order": {"agree": 1, "disagree": 0}}, "all methods": {"on_each_member's_sign": {"agree": 2, "disagree": 0}, "on_each_pair's_order": {"agree": 1, "disagree": 0}}, "HSE06-D3(BJ) against r²SCAN+rVV10": {"on_each_member's_sign": {"agree": 2, "disagree": 0}, "on_each_pair's_order": {"agree": 1, "disagree": 0}, "mean_difference": -0.015, "mean_absolute_difference_as_percent_of_the_mean_size": 2.0, "mean_absolute_difference_in_changes_between_members_as_percent_of_their_mean_size": 8.3}, "rev-vdW-DF2 against r²SCAN+rVV10": {"on_each_member's_sign": {"agree": 2, "disagree": 0}, "on_each_pair's_order": {"agree": 1, "disagree": 0}, "mean_difference": 0.17, "mean_absolute_difference_as_percent_of_the_mean_size": 23.0, "mean_absolute_difference_in_changes_between_members_as_percent_of_their_mean_size": 16.7}, "RPBE against r²SCAN+rVV10": {"on_each_member's_sign": {"agree": 2, "disagree": 0}, "on_each_pair's_order": {"agree": 1, "disagree": 0}, "mean_difference": 0.59, "mean_absolute_difference_as_percent_of_the_mean_size": 79.7, "mean_absolute_difference_in_changes_between_members_as_percent_of_their_mean_size": 16.7}}}, {"quantity": "the adsorption energy, in eV", "methods_and_checks": ["Plane-wave PAW DFT on slabs in the DFT code, with no zero-point terms. A learned potential proposed the structures, r²SCAN+rVV10 converged them, and any other method is a single point on those. This sort of step missed our check against measurements. Against 3 measured activation energies of hydrides' and HCl's sticking on Si(001) and Ge(001), with zero-point terms added and the lowest of our mechanisms for each, r²SCAN+rVV10 was off by 0.33 eV on average (98% of their mean size), and too low in each. On the same structures the error was 0.26 eV (77%) in HSE06-D3(BJ), 0.21 eV (62%) in rev-vdW-DF2, 0.19 eV (57%) in RPBE. An apparent activation energy of sticking is only a rough measure of the saddle's energy from the gas. RPBE has no dispersion term, so can put a state that dispersion binds, as it does a large adsorbed molecule, far too high. The methods' agreement is therefore also counted without it."], "members": [{"member": "at neighbouring atoms of two dimers in one row (bare Ge and bare Ge)", "r²SCAN+rVV10": -0.87, "HSE06-D3(BJ)": -0.95, "rev-vdW-DF2": -0.74, "RPBE": -0.32}, {"member": "at the two atoms of one dimer (bare Ge and bare Ge)", "r²SCAN+rVV10": -0.87, "HSE06-D3(BJ)": -0.95, "rev-vdW-DF2": -0.74, "RPBE": -0.32}], "agreement": {"margin": 0.03, "all methods but RPBE": {"on_each_member's_sign": {"agree": 2, "disagree": 0}, "on_each_pair's_order": {"agree": 0, "disagree": 0, "too_close_to_tell": 1}}, "all methods": {"on_each_member's_sign": {"agree": 2, "disagree": 0}, "on_each_pair's_order": {"agree": 0, "disagree": 0, "too_close_to_tell": 1}}, "HSE06-D3(BJ) against r²SCAN+rVV10": {"on_each_member's_sign": {"agree": 2, "disagree": 0}, "on_each_pair's_order": {"agree": 0, "disagree": 0, "too_close_to_tell": 1}, "mean_difference": -0.08, "mean_absolute_difference_as_percent_of_the_mean_size": 9.2, "mean_absolute_difference_in_changes_between_members_as_percent_of_their_mean_size": null}, "rev-vdW-DF2 against r²SCAN+rVV10": {"on_each_member's_sign": {"agree": 2, "disagree": 0}, "on_each_pair's_order": {"agree": 0, "disagree": 0, "too_close_to_tell": 1}, "mean_difference": 0.13, "mean_absolute_difference_as_percent_of_the_mean_size": 14.9, "mean_absolute_difference_in_changes_between_members_as_percent_of_their_mean_size": null}, "RPBE against r²SCAN+rVV10": {"on_each_member's_sign": {"agree": 2, "disagree": 0}, "on_each_pair's_order": {"agree": 0, "disagree": 0, "too_close_to_tell": 1}, "mean_difference": 0.55, "mean_absolute_difference_as_percent_of_the_mean_size": 63.2, "mean_absolute_difference_in_changes_between_members_as_percent_of_their_mean_size": null}}}, {"quantity": "the reaction energy, in eV", "methods_and_checks": ["Plane-wave PAW DFT on slabs in the DFT code, with no zero-point terms. A learned potential proposed the structures, r²SCAN+rVV10 converged them, and any other method is a single point on those. This sort of step missed our check against measurements. Against 3 measured activation energies of hydrides' and HCl's sticking on Si(001) and Ge(001), with zero-point terms added and the lowest of our mechanisms for each, r²SCAN+rVV10 was off by 0.33 eV on average (98% of their mean size), and too low in each. On the same structures the error was 0.26 eV (77%) in HSE06-D3(BJ), 0.21 eV (62%) in rev-vdW-DF2, 0.19 eV (57%) in RPBE. An apparent activation energy of sticking is only a rough measure of the saddle's energy from the gas. RPBE has no dispersion term, so can put a state that dispersion binds, as it does a large adsorbed molecule, far too high. The methods' agreement is therefore also counted without it."], "members": [{"member": "at neighbouring atoms of two dimers in one row (bare Ge and bare Ge)", "r²SCAN+rVV10": -1.72, "HSE06-D3(BJ)": -1.74, "rev-vdW-DF2": -1.39, "RPBE": -1.02}, {"member": "at the two atoms of one dimer (bare Ge and bare Ge)", "r²SCAN+rVV10": -1.95, "HSE06-D3(BJ)": -1.98, "rev-vdW-DF2": -1.58, "RPBE": -1.2}], "agreement": {"margin": 0.03, "all methods but RPBE": {"on_each_member's_sign": {"agree": 2, "disagree": 0}, "on_each_pair's_order": {"agree": 1, "disagree": 0}}, "all methods": {"on_each_member's_sign": {"agree": 2, "disagree": 0}, "on_each_pair's_order": {"agree": 1, "disagree": 0}}, "HSE06-D3(BJ) against r²SCAN+rVV10": {"on_each_member's_sign": {"agree": 2, "disagree": 0}, "on_each_pair's_order": {"agree": 1, "disagree": 0}, "mean_difference": -0.025, "mean_absolute_difference_as_percent_of_the_mean_size": 1.4, "mean_absolute_difference_in_changes_between_members_as_percent_of_their_mean_size": 4.3}, "rev-vdW-DF2 against r²SCAN+rVV10": {"on_each_member's_sign": {"agree": 2, "disagree": 0}, "on_each_pair's_order": {"agree": 1, "disagree": 0}, "mean_difference": 0.35, "mean_absolute_difference_as_percent_of_the_mean_size": 19.1, "mean_absolute_difference_in_changes_between_members_as_percent_of_their_mean_size": 17.4}, "RPBE against r²SCAN+rVV10": {"on_each_member's_sign": {"agree": 2, "disagree": 0}, "on_each_pair's_order": {"agree": 1, "disagree": 0}, "mean_difference": 0.725, "mean_absolute_difference_as_percent_of_the_mean_size": 39.5, "mean_absolute_difference_in_changes_between_members_as_percent_of_their_mean_size": 21.7}}}]}